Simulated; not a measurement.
{"formula": "C12H22O4Pb", "space_group": "P-1", "property": "orbital make-up of the electronic states", "method": {"name": "r²SCAN+rVV10, with Löwdin's projections of the states", "program": "our DFT code", "known_error": "In our tests on 61 crystals, our DFT code and VASP agreed within 0.05 eV on a centre and 1 point on a share nine times in ten, but another choice of orbitals often changes a share by 10 to 60% of itself, and typically moves a centre by 0.1 eV, or by 0.3 for an early metal's d and 0.7 for a metal's p."}, "notes": ["Our DFT code projects the states on free atoms' orbitals, made orthogonal by Löwdin's method, and our own script averages over energy, so counts and shares are approximate.", "A shell's centre is the mean energy of the middle 80% of its filled states, over all its element's atoms, and its marks are the means around their 10% and 90% points. Its count includes its share of the bonds, so a formally empty shell has one too.", "What a shell has below the lowest energy that is counted, as in the 2s bands of N, O and F, is left out, so its count can be short.", "Energies are from the valence-band top, and states are counted down to −12 eV, or −17 for Pb 6s. A shell may have gaps between its marks, so its centre is a mean and needn't be a level. Weight in a distant band can pull a mark far out, and the centre too.", "The shares of the highest filled and the lowest empty state are means over any states that are degenerate with them. Those within 0.3 eV can differ, since a flatter band nearby can outweigh that state.", "The rest of the states lies in shells that aren't named, such as most elements' outer s, or in no orbital, as between the atoms.", "These states are calculated without spin–orbit coupling, which would split Pb 6p.", "The remaining notes are on the crystal's structure and ground state.", "The gap in r²SCAN+rVV10 is typically 20 to 30% too narrow, by our tests.", "With spin–orbit coupling a gap in r²SCAN+rVV10 is usually too narrow, so it needn't be nearer the real one than the gap without."], "values": {"filled_shells": {"Pb 6s": {"electrons_per_atom": 1.9, "centre_eV": -4.96, "lower_mark_eV": -8.3, "upper_mark_eV": -0.4}, "Pb 6p": {"electrons_per_atom": 0.9, "centre_eV": -3.18, "lower_mark_eV": -7.4, "upper_mark_eV": -0.5}, "H 1s": {"electrons_per_atom": 0.7, "centre_eV": -4.41, "lower_mark_eV": -9.3, "upper_mark_eV": -2.1}, "C 2p": {"electrons_per_atom": 2.9, "centre_eV": -4.29, "lower_mark_eV": -7.6, "upper_mark_eV": -2.1}, "O 2p": {"electrons_per_atom": 4.7, "centre_eV": -3.03, "lower_mark_eV": -7.0, "upper_mark_eV": -0.6}}, "shares_within_0.3_eV_of_the_valence_band_top_percent": {"O 2p": 67, "Pb 6s": 14, "C 2p": 10, "Pb 6p": 5, "H 1s": 1, "the rest": 3}, "shares_within_0.3_eV_of_the_conduction_band_bottom_percent": {"Pb 6p": 37, "C 2p": 31, "O 2p": 20, "H 1s": 2, "Pb 6s": 1, "the rest": 9}, "shares_of_the_highest_filled_state_percent": {"O 2p": 64, "Pb 6s": 17, "C 2p": 9, "Pb 6p": 5, "H 1s": 1, "the rest": 3}, "shares_of_the_lowest_empty_state_percent": {"Pb 6p": 42, "C 2p": 27, "O 2p": 19, "Pb 6s": 2, "H 1s": 1, "the rest": 10}}, "structure": {"cell": {"a": 4.591, "b": 7.131, "c": 20.38, "alpha": 86.55, "beta": 85.18, "gamma": 89.7}, "sites": [["Pb", "2i", 0.2207, 0.2521, 0.4647], ["H", "2i", 0.05, 0.4367, 0.2256], ["H", "2i", 0.0311, 0.3067, -0.0074], ["H", "2i", 0.111, 0.4504, 0.099], ["H", "2i", 0.1867, 0.8708, 0.9638], ["H", "2i", 0.1269, 0.6909, 0.301], ["H", "2i", 0.1873, 0.208, 0.2261], ["H", "2i", 0.1577, 0.7205, 0.1744], ["H", "2i", 0.2302, 0.8895, 0.8371], ["H", "2i", 0.2343, 0.2175, 0.0999], ["H", "2i", 0.2808, 0.9114, 0.7123], ["H", "2i", 0.2473, 0.9256, 0.2993], ["H", "2i", 0.3073, 0.6355, 0.9659], ["H", "2i", 0.2421, 0.1537, 0.8908], ["H", "2i", 0.2935, 0.9493, 0.1742], ["H", "2i", 0.2844, 0.1714, 0.7651], ["H", "2i", 0.3611, 0.6588, 0.8387], ["H", "2i", 0.3376, 0.1679, 0.6369], ["H", "2i", 0.4228, 0.6867, 0.7127], ["H", "2i", 0.4436, 0.8158, 0.0666], ["H", "2i", 0.3946, 0.379, 0.8929], ["H", "2i", 0.4306, 0.4094, 0.6392], ["H", "2i", 0.4222, 0.4, 0.7645], ["C", "2i", 0.0155, 0.7107, 0.7749], ["C", "2i", 0.0366, 0.3043, 0.0994], ["C", "2i", 0.0864, 0.736, 0.6494], ["C", "2i", 0.1141, 0.7252, 0.963], ["C", "2i", 0.16, 0.7425, 0.8378], ["C", "2i", 0.216, 0.7635, 0.7135], ["C", "2i", 0.2774, 0.7514, 0.4224], ["C", "2i", 0.3221, 0.7794, 0.2991], ["C", "2i", 0.3602, 0.8015, 0.1737], ["C", "2i", 0.4485, 0.2302, 0.8894], ["C", "2i", 0.4816, 0.7331, 0.3611], ["C", "2i", 0.5121, 0.7481, 0.2358], ["O", "2i", 0.1721, 0.9099, 0.4348], ["O", "2i", 0.1705, 0.3269, 0.3495], ["O", "2i", 0.2106, 0.6066, 0.4602], ["O", "2i", 0.2324, 0.7796, 0.5949]], "relaxed_in": "r²SCAN+rVV10", "starting_structure": "a measured one from the Crystallography Open Database"}, "ground_state": {"method": "r²SCAN+rVV10", "program": "our DFT code", "energy_above_hull_meV_per_atom": 56, "magnetic_order": "none"}, "run_times": {"this_property": ["Our DFT code, r²SCAN+rVV10 single point with density of states (78 atoms, 72 k-points, 288-point k-mesh for the density of states): 6.5 min on 16 vCPUs (AMD EPYC)."]}}